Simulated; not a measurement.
{"formula": "Rb3ScSb2Se6", "space_group": "C2/m", "property": "Mössbauer parameters", "of": {"nucleus": "121Sb"}, "method": {"name": "r²SCAN+rVV10", "program": "dft", "known_error": "In our tests its isomer shifts missed 16 measured ones by 0.5 mm/s on average, and its quadrupole couplings missed 83 measured ones of various elements, three of them Sb's, by 10% in the median."}, "notes": ["The parameters are for atoms at rest. Velocities are for the γ ray of 37.13 keV. The coupling is eQVzz, for the ground level's tabulated quadrupole moment Q of −543 mb (Stone, IAEA, INDC(NDS)-0833, 2021).", "The isomer shift is against InSb, from the density at the nucleus by a straight line that is fitted to the measured shifts of 16 sites. In our tests that line put InSb itself at +0.47 mm/s, and not at zero. How well it ranks similar crystals hasn't been tested.", "Spin–orbit coupling is left out, which can move the gradients at and beside Sb. In our tests it moved some heavy elements' by next to nothing, and Bi's in Bi₂Se₃ by over half.", "The remaining notes are on the crystal's structure and ground state.", "The gap in r²SCAN+rVV10 is typically 20 to 30% too narrow, by our tests."], "values": {"sites": {"Sb": {"isomer_shift_mm_per_s": -8.22, "quadrupole_coupling_mm_per_s": 0.41, "Vzz_1e21_V_per_m2": -0.94, "asymmetry": 0.04, "Vzz_axis": "at 56° to its shortest bond (to Se)"}}}, "structure": {"cell": {"a": 7.195, "b": 12.463, "c": 8.206, "beta": 107.01}, "sites": [["Rb", "2a", 0, 0, 0], ["Rb", "4g", 0, 0.3284, 0], ["Sc", "2d", 0, 0.5, 0.5], ["Sb", "4h", 0, 0.1662, 0.5], ["Se", "4i", 0.2462, 0, 0.6956], ["Se", "8j", 0.2241, 0.3403, 0.6935]], "relaxed_in": "r²SCAN+rVV10", "starting_structure": "a calculated one from the Alexandria database"}, "ground_state": {"method": "r²SCAN+rVV10", "program": "dft", "energy_above_hull_meV_per_atom": 25, "magnetic_order": "none"}, "notes_on_the_results": {"notes": ["By Löwdin's projections, Sb's valence shell holds 1.95 s and 2.35 p electrons, of which the p orbital along the axis of Vzz holds 0.80 electrons, and the two across it 0.78 each on average. These counts move charge from anions to cations, so they compare only between sites with like neighbours, and to about 0.03 electron. In our tests an imbalance of under 0.2 electron followed the gradient poorly. In a few test crystals an s electron was worth about −19 mm/s of shift, and a p electron +1."]}, "run_times": {"this_property": ["r²SCAN+rVV10 single point with electric field gradients (12 atoms, 108 k-points): 15 s on 16 vCPUs (Intel Xeon).", "r²SCAN+rVV10 single point (12 atoms, 108 k-points): 17 s on 16 vCPUs (Intel Xeon).", "Together these used 8.5 vCPU-minutes."]}}